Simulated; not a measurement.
{"formula": "Ga2O3", "crystal": "α-Ga2O3", "space_group": "R-3c", "property": "how much a point defect lowers the lattice thermal conductivity", "of": {"defect": "Sb on Ga's site", "site": "12c (0, 0, 0.1448)", "charge": 2, "unpaired_electrons": 0, "guest's_distance_from_that_site_in_r²SCAN_Å": 0.09, "masses_amu": {"Sb": 121.8, "Ga": 69.7}, "1e20_per_cm3_as_percent_of_the_atoms": 0.097}, "series": ["Defects on Ga's site in α-Ga2O3, at a charge of +2, as scatterers of heat", "Sb on Ga's site in α-Ga2O3, at each charge, as a scatterer of heat", "Sb on Ga's site in different crystals, at a charge of +2, as a scatterer of heat"], "method": {"programs": "VASP 6.6.1 for the forces, phono3py 4.13 for three-phonon scattering and the Boltzmann equation, FourPhonon 1.3 for four-phonon scattering, and our own scripts for the sum over the three lowest branches, isotope scattering (by Tamura's formula), relaxations, force constants and T-matrix", "steps": ["The defect's spin and starting structure were taken from a separate search of ours in VASP, among several structures.", "It was relaxed in r²SCAN in supercells of 80 and 160 sites, and from r²SCAN's structure in HSE06 and in PBEsol in 80, each at that method's own lattice constants, in a uniform background charge. Its distances and stretching constants are given for the large supercell in r²SCAN, and for the small one in the other two.", "In each of those, force constants were calculated for the guest and its first neighbours, and for any far-moved or spin-bearing atoms and their neighbours, by moves of ±0.02 Å, with symmetry used for equivalent atoms. In r²SCAN's small supercell that was done for the nearest 11 atoms, out to about the second neighbours, and every method takes the outer ones' part from there. HSE06 and PBEsol take the change from the small supercell to the large one from r²SCAN. Further out, to about 8 Å, the change in the force constants comes from the defect's strain and the pure crystal's third-order constants.", "Each phonon's rate of scattering is the T-matrix's, which holds to all orders for one defect in an endless crystal (after Mingo and others, 2010). It's averaged over the defect's orientations, multiplied by the concentration, and added to the phonon's other rates. A rate that is given for a frequency is a weighted mean over the phonons within about 12% of it, each scaled to it as the fourth power (or within about 20% and as the square, for the pure crystal's). So near a sharp resonance it can be far from the rate at that very frequency. Mass and bonds interfere, so their separate parts don't add up to the whole. A resonance here is a frequency at which one scattering channel's phase shift rises through an odd multiple of π/2, where that channel scatters as strongly as it can. It may be sharp or very broad, and is counted only if the shift goes on by at least 0.1π before it falls back. The shifts are found with the crystal's spectrum smoothed over about 0.2% of its highest frequency, so a resonance that needs a sharper feature of that spectrum, such as a flat band's edge, isn't counted. In 200 tests on coarser grids of frequencies and wavevectors, 96% gave the same result within 3%. In the others the lowest resonance moved by up to 60%, or was found on only one grid.", "The pure crystal was relaxed in each method, at 0 K and with no thermal expansion. HSE06's was relaxed in r²SCAN with the hybrid's change in the forces and stress added, as found in a supercell of 80 atoms.", "Its harmonic force constants come from moving each atom by ±0.02 Å, in r²SCAN in a supercell of 160 atoms. HSE06's and PBEsol's are those, plus the method's own difference from r²SCAN in 80 atoms. Each supercell has one k-point, away from Γ, and a cutoff of 420 eV. The dipoles' long-range part has VASP's Born charges in PBEsol, and the electronic permittivity in r²SCAN from our DFT code. It's multiplied by 1.05 in HSE06 and 0.90 in PBEsol, as fitted to their distant force constants.", "Its third- and fourth-order constants were fitted to the forces in small, randomly shaken supercells, in r²SCAN and in PBEsol. HSE06 has no fit of its own. It takes r²SCAN's, with the third order multiplied by 0.96, the ratio of the two methods' cubic forces in one shaken supercell.", "The conductivity is the lattice's alone, with three-phonon, four-phonon and natural isotope scattering, and is a mean over directions unless one is named. Relaxation times were summed over a mesh of 2,535 wavevectors, except in the three lowest branches, which our own script summed over 6,000 distinct ones that crowd towards Γ. There the three- and four-phonon rates are interpolated, with the three-phonon ones near Γ calculated on meshes two and four times as fine. For longer waves than were calculated, both are taken to fall as the square of the frequency. What the full solution of the Boltzmann equation adds to the relaxation times' result was taken from a mesh of 441 wavevectors, and the tunnelling between branches was added."], "known_error": "This method missed our pass mark against measurements at 300 K. For 11 impurities that give few free carriers, r²SCAN's added thermal resistivity is typically off by a factor of 1.6, either way, where the mark was 1.5. The worst three are off by 2.5 to 3, and the conductivity itself typically by 22%. Of 21 pairs of their samples that differ clearly, 15 are in the right order. A twelfth impurity gave no result. No oxide is in that check. It's much worse for dopants that give free carriers. For five in Si, 3C-SiC and GaN, the measured added resistivity is typically four times r²SCAN's, and can be far more, probably because the carriers' own scattering is left out. So these values aren't those of a crystal with that many free carriers. The change in the force constants is cut off beyond the nearest atoms, in every method alike. Against r²SCAN's own forces for a frozen sound wave, on ten dopants, that put the bonds' part of the scattering off by about 10% in the middle of the acoustic band, and by a typical factor of 1.5 (2.7 at worst) at the lowest frequencies tested, either way. Against published calculations of 12 defects, r²SCAN's added resistivity is within 40% for nine. For three shallow dopants it's about two to four times smaller than theirs, which we haven't explained."}, "results": {"r²SCAN": {"mean_conductivity_at_300_K_without_free_carriers_W_per_m_K": {"pure": 16.2, "1e17 per cm³": 16.2, "1e18 per cm³": 16.2, "1e19 per cm³": 16.1, "1e20 per cm³": 15.1, "1e21 per cm³": 11.0}, "defects_per_cm3_that_lower_it_by": {"a tenth": 1.7e+20, "half": "over 1e21"}, "with_1e20_defects_per_cm3": {"fall_at_300_K_percent": 6.5, "added_thermal_resistivity_at_300_K_m_K_per_kW": 4.3, "conductivity_at_300_K_with_part_of_the_scattering_W_per_m_K": {"the change of mass alone": 15.5, "the change of the bonds alone": 15.4}, "other_conductivities_W_per_m_K": {"across c, at 300 K": {"pure": 16.4, "with_defects": 15.4}, "along c, at 300 K": {"pure": 15.7, "with_defects": 14.6}, "at 200 K": {"pure": 28.0, "with_defects": 24.9}, "at 400 K": {"pure": 11.6, "with_defects": 11.0}, "at 600 K": {"pure": 7.45, "with_defects": 7.26}, "with boundaries that limit free paths to 20 nm, at 300 K": {"pure": 5.98, "with_defects": 5.61}, "with boundaries that limit free paths to 100 nm, at 300 K": {"pure": 9.24, "with_defects": 8.54}, "with boundaries that limit free paths to 1000 nm, at 300 K": {"pure": 13.1, "with_defects": 12.1}}, "below_which_half_of_the_heat_is_carried_by_relaxation_times_at_300_K": {"frequency_THz": {"pure": 2.6}, "free_path_nm": {"pure": 65}}, "mean_scattering_rates_of_phonons_at_300_K_per_ns": {"1.5 THz": {"by_the_defects": 0.58, "by_their_mass_alone": 0.16, "by_their_bonds_alone": 0.47, "in_the_pure_crystal": 40}, "2 THz": {"by_the_defects": 2.2, "by_their_mass_alone": 0.65, "by_their_bonds_alone": 1.8, "in_the_pure_crystal": 70}, "3 THz": {"by_the_defects": 19, "by_their_mass_alone": 8.2, "by_their_bonds_alone": 13, "in_the_pure_crystal": 180}, "4 THz": {"by_the_defects": 66, "by_their_mass_alone": 35, "by_their_bonds_alone": 50, "in_the_pure_crystal": 370}, "6 THz": {"by_the_defects": 47, "by_their_mass_alone": 23, "by_their_bonds_alone": 37, "in_the_pure_crystal": 420}, "8 THz": {"by_the_defects": 98, "by_their_mass_alone": 24, "by_their_bonds_alone": 89, "in_the_pure_crystal": 850}}}, "lowest_resonance": {"frequency_THz": 4.1}, "the_guest's_neighbours": [{"to": "3 O", "distance_Å": 1.95, "stretching_constant_eV_per_Å2": 14.7}, {"to": "3 O", "distance_Å": 2.02, "stretching_constant_eV_per_Å2": 9.4}], "Ga's_neighbours_in_the_pure_crystal": [{"to": "3 O", "distance_Å": 1.93, "stretching_constant_eV_per_Å2": 6.8}, {"to": "3 O", "distance_Å": 2.07, "stretching_constant_eV_per_Å2": 1.5}], "principal_stiffnesses_against_moving_that_atom_alone_eV_per_Å2": {"Sb": [37.1, 41.5, 41.5], "Ga in the pure crystal": [15.2, 19.5, 19.5]}}, "HSE06": {"mean_conductivity_at_300_K_without_free_carriers_W_per_m_K": {"pure": 14.6, "1e17 per cm³": 14.6, "1e18 per cm³": 14.6, "1e19 per cm³": 14.5, "1e20 per cm³": 13.7, "1e21 per cm³": 10.0}, "defects_per_cm3_that_lower_it_by": {"a tenth": 1.8e+20, "half": "over 1e21"}, "with_1e20_defects_per_cm3": {"fall_at_300_K_percent": 6.1, "added_thermal_resistivity_at_300_K_m_K_per_kW": 4.5, "conductivity_at_300_K_with_part_of_the_scattering_W_per_m_K": {"the change of mass alone": 14.0, "the change of the bonds alone": 13.8}, "other_conductivities_W_per_m_K": {"across c, at 300 K": {"pure": 14.7, "with_defects": 13.8}, "along c, at 300 K": {"pure": 14.4, "with_defects": 13.4}, "at 200 K": {"pure": 24.8, "with_defects": 22.3}, "at 400 K": {"pure": 10.4, "with_defects": 10.0}, "at 600 K": {"pure": 6.83, "with_defects": 6.66}, "with boundaries that limit free paths to 20 nm, at 300 K": {"pure": 5.68, "with_defects": 5.36}, "with boundaries that limit free paths to 100 nm, at 300 K": {"pure": 8.57, "with_defects": 7.97}, "with boundaries that limit free paths to 1000 nm, at 300 K": {"pure": 11.9, "with_defects": 11.1}}, "below_which_half_of_the_heat_is_carried_by_relaxation_times_at_300_K": {"frequency_THz": {"pure": 2.6}, "free_path_nm": {"pure": 58}}, "mean_scattering_rates_of_phonons_at_300_K_per_ns": {"1.5 THz": {"by_the_defects": 0.7, "by_their_mass_alone": 0.17, "by_their_bonds_alone": 0.6, "in_the_pure_crystal": 47}, "2 THz": {"by_the_defects": 2.6, "by_their_mass_alone": 0.69, "by_their_bonds_alone": 2.3, "in_the_pure_crystal": 82}, "3 THz": {"by_the_defects": 24, "by_their_mass_alone": 9.3, "by_their_bonds_alone": 17, "in_the_pure_crystal": 220}, "4 THz": {"by_the_defects": 62, "by_their_mass_alone": 33, "by_their_bonds_alone": 51, "in_the_pure_crystal": 420}, "6 THz": {"by_the_defects": 49, "by_their_mass_alone": 23, "by_their_bonds_alone": 39, "in_the_pure_crystal": 470}, "8 THz": {"by_the_defects": 100, "by_their_mass_alone": 23, "by_their_bonds_alone": 94, "in_the_pure_crystal": 980}}}, "lowest_resonance": {"frequency_THz": 4.1}, "the_guest's_neighbours": [{"to": "3 O", "distance_Å": 1.94, "stretching_constant_eV_per_Å2": 15.4}, {"to": "3 O", "distance_Å": 2.01, "stretching_constant_eV_per_Å2": 9.7}], "Ga's_neighbours_in_the_pure_crystal": [{"to": "3 O", "distance_Å": 1.92, "stretching_constant_eV_per_Å2": 6.3}, {"to": "3 O", "distance_Å": 2.08, "stretching_constant_eV_per_Å2": 1.1}], "principal_stiffnesses_against_moving_that_atom_alone_eV_per_Å2": {"Sb": [38.9, 43.4, 43.4], "Ga in the pure crystal": [14.7, 19.1, 19.1]}}, "PBEsol": {"mean_conductivity_at_300_K_without_free_carriers_W_per_m_K": {"pure": 15.1, "1e17 per cm³": 15.1, "1e18 per cm³": 15.1, "1e19 per cm³": 15.0, "1e20 per cm³": 14.1, "1e21 per cm³": 10.3}, "defects_per_cm3_that_lower_it_by": {"a tenth": 1.7e+20, "half": "over 1e21"}, "with_1e20_defects_per_cm3": {"fall_at_300_K_percent": 6.3, "added_thermal_resistivity_at_300_K_m_K_per_kW": 4.5, "conductivity_at_300_K_with_part_of_the_scattering_W_per_m_K": {"the change of mass alone": 14.5, "the change of the bonds alone": 14.3}, "other_conductivities_W_per_m_K": {"across c, at 300 K": {"pure": 15.4, "with_defects": 14.5}, "along c, at 300 K": {"pure": 14.4, "with_defects": 13.4}, "at 200 K": {"pure": 26.0, "with_defects": 23.3}, "at 400 K": {"pure": 10.8, "with_defects": 10.3}, "at 600 K": {"pure": 6.99, "with_defects": 6.81}, "with boundaries that limit free paths to 20 nm, at 300 K": {"pure": 5.72, "with_defects": 5.37}, "with boundaries that limit free paths to 100 nm, at 300 K": {"pure": 8.75, "with_defects": 8.11}, "with boundaries that limit free paths to 1000 nm, at 300 K": {"pure": 12.3, "with_defects": 11.4}}, "below_which_half_of_the_heat_is_carried_by_relaxation_times_at_300_K": {"frequency_THz": {"pure": 2.5}, "free_path_nm": {"pure": 62}}, "mean_scattering_rates_of_phonons_at_300_K_per_ns": {"1.5 THz": {"by_the_defects": 0.61, "by_their_mass_alone": 0.19, "by_their_bonds_alone": 0.5, "in_the_pure_crystal": 43}, "2 THz": {"by_the_defects": 2.3, "by_their_mass_alone": 0.79, "by_their_bonds_alone": 1.9, "in_the_pure_crystal": 75}, "3 THz": {"by_the_defects": 27, "by_their_mass_alone": 12, "by_their_bonds_alone": 15, "in_the_pure_crystal": 200}, "4 THz": {"by_the_defects": 58, "by_their_mass_alone": 31, "by_their_bonds_alone": 47, "in_the_pure_crystal": 380}, "6 THz": {"by_the_defects": 53, "by_their_mass_alone": 24, "by_their_bonds_alone": 42, "in_the_pure_crystal": 420}, "8 THz": {"by_the_defects": 110, "by_their_mass_alone": 21, "by_their_bonds_alone": 100, "in_the_pure_crystal": 940}}}, "lowest_resonance": {"frequency_THz": 3.9}, "the_guest's_neighbours": [{"to": "3 O", "distance_Å": 1.96, "stretching_constant_eV_per_Å2": 13.7}, {"to": "3 O", "distance_Å": 2.03, "stretching_constant_eV_per_Å2": 8.8}], "Ga's_neighbours_in_the_pure_crystal": [{"to": "3 O", "distance_Å": 1.93, "stretching_constant_eV_per_Å2": 6.1}, {"to": "3 O", "distance_Å": 2.08, "stretching_constant_eV_per_Å2": 1.3}], "principal_stiffnesses_against_moving_that_atom_alone_eV_per_Å2": {"Sb": [34.5, 38.8, 38.8], "Ga in the pure crystal": [13.8, 18.0, 18.0]}}}, "agreement": "At 300 K, 1e20 of these defects per cm³ lower the mean conductivity by 6.5% in r²SCAN, 6.1% in HSE06 and 6.3% in PBEsol. So the methods agree closely on the added resistivity, whose largest value is 1.04 times the smallest. Beside that of the Ga that it replaces, the guest's mean stiffness is 122% higher in r²SCAN, 137% higher in HSE06 and 125% higher in PBEsol. In every method the changes of mass and of the bonds scatter about equally. The lowest resonance is at 4.1 THz in r²SCAN, 4.1 THz in HSE06 and 3.9 THz in PBEsol.", "structure": {"host": {"cell_in_Å": {"r²SCAN": {"a": 4.996, "c": 13.465}, "HSE06": {"a": 4.986, "c": 13.454}, "PBEsol": {"a": 5.004, "c": 13.452}}, "sites_in_r²SCAN": [["Ga", "12c", 0.0, 0.0, 0.1448], ["O", "18e", 0.3033, 0.0, 0.25]], "starting_structure": "a measured one from the Crystallography Open Database"}, "the_guest's_place_in_r²SCAN_as_fractions_of_the_cell": [0.0, 0.0, 0.151], "nearby_atoms_in_r²SCAN_in_Å_from_the_guest_with_x_along_a_and_y_in_the_plane_of_a_and_b": [["Sb", 0.0, 0.0, 0.0], ["O", 0.94, 1.45, -0.9], ["O", -1.73, 0.09, -0.9], ["O", 0.79, -1.54, -0.9], ["O", 1.52, 0.04, 1.33], ["O", -0.79, 1.3, 1.33], ["O", -0.73, -1.33, 1.33], ["Ga", 0.0, 0.0, 2.95], ["Ga", -2.59, 1.49, 0.51], ["Ga", 2.59, 1.5, 0.51], ["Ga", 0.0, -2.99, 0.51]]}, "notes": {"on all the methods": ["These values are for this defect alone, spread at random, with no clusters or precipitates. The higher concentrations may be far more than the crystal can dissolve.", "A charged defect comes with free carriers or with other defects that balance its charge, and their own scattering is left out, as is any heat that carriers conduct. For a shallow dopant, the free carriers can scatter more than the dopant does.", "The charge's pull on the ions is included only within the supercell. In 16 tests in r²SCAN, carrying it on to 11 Å by Coulomb's law typically raised the added resistivity by about 10% (from −4 to +21%), so it's probably a little low here, unless other charges screen that pull. The rates at the lowest frequencies typically rose by half, and at most nearly threefold, while some others fell. In 56 more tests it moved the lowest resonance by over 10% in about a tenth, and at most by a factor of two.", "Spin–orbit coupling is left out.", "In r²SCAN, the added resistivity at 1e20 per cm³ changes by 1.1% without the finest mesh of wavevectors, by relaxation times, and by 2% if the second neighbours' own force constants come from the strain alone.", "One of the pure crystal's shear moduli can be found from its long waves in two ways, which elasticity requires to agree. As speeds of sound, they differ by 13% in r²SCAN, probably from errors in the supercell's most distant force constants. ", "The pure crystal's own force constants and scattering rates were calculated once beforehand, in 842 core-hours, which the runs below leave out.", "VASP prints its BRMIX warning once in a charged cell's first, rough run, since that starts from neutral atoms' density. That one is harmless."]}, "run_times": ["r²SCAN relaxation in VASP (80 atoms): 1,003 s on 16 vCPUs (AMD EPYC).", "r²SCAN force constants in VASP, 2 runs (80 atoms): 773 to 2,366 s each on 16 vCPUs (AMD EPYC).", "the change in the force constants, and the supercell's stability, 4 runs: 2 to 3 s each on 4 vCPUs (AMD EPYC).", "r²SCAN relaxation in VASP (160 atoms): 1,382 s on 32 vCPUs (Intel Xeon).", "r²SCAN force constants in VASP, 3 runs (160 atoms): 1,518 to 3,414 s each on 32 vCPUs (AMD EPYC, Intel Xeon).", "the T-matrix, and the Boltzmann equation in phono3py, 3 runs: 146 to 190 s each on 16 vCPUs (AMD EPYC, Intel Xeon).", "the scattering's phase shifts, for any resonances, 3 runs: 62 to 83 s each on 16 vCPUs (AMD EPYC, Intel Xeon).", "HSE06 relaxation in VASP (80 atoms): 1,380 s on 32 vCPUs (Intel Xeon).", "HSE06 force constants in VASP, 3 runs (80 atoms): 2,744 to 3,203 s each on 32 vCPUs (Intel Xeon).", "PBEsol relaxation in VASP (80 atoms): 260 s on 16 vCPUs (AMD EPYC).", "PBEsol force constants in VASP (80 atoms): 1,098 s on 16 vCPUs (AMD EPYC)."]}